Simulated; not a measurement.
{"formula": "Cs2GdYS4", "space_group": "P-3m1", "property": "refractive index and optical absorption", "method": {"name": "r²SCAN+rVV10 by independent particles, moved to HSE06's gap, without excitons, local fields, phonons or spin–orbit coupling", "program": "dft", "known_error": "We have no test on magnets, and in our tests on 54 other crystals with direct gaps over 1.2 eV, it missed the refractive index measured below the gap by 3% on average."}, "notes": ["In a magnet one shift for all transitions is crude, and those within an ion's own shell, which colour many such crystals, are missing. r²SCAN+rVV10 misplaces the f levels of Gd, so the transitions from or to them are unreliable.", "The onsets share the error of HSE06's gap. In our tests on 150 semiconductors to which it gave 1 to 4 eV, HSE06 missed the measured gap by 0.3 eV on average, and was up to about 1 eV too narrow in ionic ones.", "The remaining notes are on the crystal's structure and ground state.", "The gap in r²SCAN+rVV10 is typically 20 to 30% too narrow, by our tests.", "r²SCAN+rVV10 can choose the wrong magnetic order, or give one to a crystal that really has none."], "caution": "Some of these results are doubtful; see the notes after them.", "structure": {"cell": {"a": 4.082, "c": 16.02}, "sites": [["Cs", "2d", "1/3", "2/3", 0.2508], ["Gd", "1a", 0, 0, 0], ["Y", "1b", 0, 0, 0.5], ["S", "2d", "1/3", "2/3", 0.5912], ["S", "2d", "1/3", "2/3", 0.907]], "relaxed_in": "r²SCAN+rVV10", "starting_structure": "a calculated one from the Open Quantum Materials Database"}, "values": {"refractive_index_at_long_wavelengths": 2.18, "electronic_permittivity": 4.77, "refractive_index_at_589_nm": 2.29, "refractive_index_at_589_nm_by_polarisation": {"across c": 2.31, "along c": 2.24}, "birefringence_at_long_wavelengths": 0.054, "birefringence_at_589_nm": 0.069, "abbe_number": 15, "onset_of_direct_absorption_at_1_per_μm_eV": 3.64, "onset_above_band_gap_eV": 0.52, "onset_of_direct_absorption_at_10_per_μm_eV": 3.79, "direct_absorption_at_589_nm_per_μm": 0, "efficiency_of_an_ideal_solar_cell_0.5_μm_thick_by_direct_absorption_percent": 1.2}, "ground_state": {"method": "r²SCAN+rVV10", "program": "dft", "energy_above_hull_meV_per_atom": 0, "magnetic_order": "antiferromagnetic"}, "notes_on_the_results": {"notes": ["Every transition is moved up by 0.59 eV, which makes the least direct gap 3.12 eV, as in HSE06. That is also its band gap, to within 0.02 eV.", "The transition across r²SCAN+rVV10's least direct gap is weak: its Kane energy 2|p|²/m is 0.10 eV, as a mean over polarisations (0.15 across c and 0.01 along c). That is summed over the 4 transitions within about 0.03 eV of the lowest. The first transition at that point whose mean Kane energy is 1 eV or more lies 0.55 eV higher.", "Direct absorption that is under 1 per μm, but can still matter in a thick piece, begins at the least direct gap of 3.12 eV.", "Some polarisation reaches 1 per μm at 3.53 eV, and at 3.66 eV all of them do, a spread of 0.13 eV. By axis, it is first reached at 3.62 eV across c and 3.66 eV along c.", "Up to 10 eV, the mean ε₂, smoothed by 0.1 eV, has peaks of 5.1 at 4.5 eV, 8.0 at 7.0 eV and 7.8 at 7.8 eV.", "Sunlight (AM1.5G) offers 1.3 mA/cm² above the band gap of 3.11 eV, of which a film 500 nm thick on a mirror, with no reflection at its front, absorbs 0.5. With only the radiative loss of a perfect absorber with that gap, a film's efficiency would be 1.2%.", "The order of its spins splits polarisations that the given structure makes alike, so the spread of the onsets is unsure, and the birefringence may owe something to that order."]}, "run_times": {"this_property": ["HSE06 single point with band energies (16 atoms, 18 k-points, bands at 5 k-points, spin-polarised): 81 s on 16 vCPUs (Intel Xeon).", "r²SCAN+rVV10 single point with independent-particle optics (16 atoms, 150 k-points, 187 bands, k·p interpolation between the k-points, spin-polarised): 4.6 min on 16 vCPUs (Intel Xeon).", "r²SCAN+rVV10 single point with independent-particle optics (16 atoms, 150 k-points, 1 k-point for the optics, 69 empty bands, spin-polarised): 76 s on 16 vCPUs (Intel Xeon).", "Together these used 1.9 vCPU-hours."]}}